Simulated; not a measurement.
{"series": "A molecule breaks one of a surface atom's bonds (the etchant: HF; the surface: α-cristobalite SiO₂(101) with 4.9 single silanols per nm²; the site: 1; the bond: to *CH₂ (a back bond); the atom's end groups: F₂(CH₃); the atom's bonds to the solid: 1; the added atom: Si through CH₂)", "what_changes": "the proton's relay", "about": "These values are gathered from the members' own records, and the series may have further members that aren't given here. A pair of members is compared in the methods that have both. The methods disagree on it if two put it in opposite orders, each by more than any stated margin, and it's otherwise too close to tell if one is within that margin. Signs are counted likewise. A percentage is null where the mean size is within the margin. Agreement between methods doesn't show that they're right.", "quantities": [{"quantity": "the adsorption energy, in eV", "methods_and_checks": ["Plane-wave PAW DFT on slabs in VASP 6.6.1, with no zero-point terms. A learned potential proposed the structures, r²SCAN+rVV10 converged them, and any other method is a single point on those. Where 17 saddles from the same search were set against experiments, mostly for small molecules on silicon and metals, r²SCAN+rVV10's energy from the gas was off by 0.38 eV on average (70% of their mean size), and too low in 16. Against seven measured activation energies of eliminations from silanes, halodisilanes and germanes in the gas, r²SCAN+rVV10 with zero-point terms was off by 0.18 eV on average (8%), and missed our mark on the changes between like reactions (0.28 eV off, or about 100% of their mean size). On those molecules ωB97M-V (7%) and CCSD(T) (5%) met our marks. The highest step of one atom's removal didn't predict the measured activation energies of eight whole etches of Si and SiO₂, and missed our mark. Three of those, all by halogens or their atoms, had a stage for which no path to a stable product was found, and the other five were off by 0.8 eV on average (about 80%). These checks, and any counts of repeated searches, are from calculations in our DFT code, another code. The quickest 26 of 28 steps that were searched afresh in both codes had the same sort of outcome, though in one a search found only a part of the path. Their r²SCAN+rVV10 barriers and other energies differed by a mean 0.018 eV (under 2%), and by at most 0.05 eV but for two reaction energies (0.13 and 0.28 eV), whose searches probably found different products. The other 2 weren't compared. RPBE has no dispersion term, so can put a state that dispersion binds, as it does a large adsorbed molecule, far too high. The methods' agreement is therefore also counted without it. A value “on a cluster” is a hybrid's on the slab, corrected to the named method on a cluster that is cut from it, and so isn't independent of that hybrid's."], "members": [{"member": "NH₃", "note": "Its own record lists a doubt. Its path starts with one bond already parted, for which no saddle was located. In its adsorbed complex a proton is shared or has passed to a base.", "r²SCAN+rVV10": -1.79, "CCSD(T) on a cluster": -1.49, "HSE06-D3(BJ)": -1.66, "rev-vdW-DF2": -1.67, "RPBE": -0.83, "ωB97M-V on a cluster": -1.59}, {"member": "none", "note": "Its own record lists a doubt.", "r²SCAN+rVV10": -0.76, "HSE06-D3(BJ)": -0.72, "rev-vdW-DF2": -0.71, "RPBE": -0.48}], "agreement": {"margin": 0.03, "all methods but CCSD(T) on a cluster and RPBE and ωB97M-V on a cluster": {"on_each_member's_sign": {"agree": 2, "disagree": 0}, "on_each_pair's_order": {"agree": 1, "disagree": 0}}, "all methods": {"on_each_member's_sign": {"agree": 2, "disagree": 0}, "on_each_pair's_order": {"agree": 1, "disagree": 0}}, "HSE06-D3(BJ) against r²SCAN+rVV10": {"on_each_member's_sign": {"agree": 2, "disagree": 0}, "on_each_pair's_order": {"agree": 1, "disagree": 0}, "mean_difference": 0.085, "mean_absolute_difference_as_percent_of_the_mean_size": 6.7, "mean_absolute_difference_in_changes_between_members_as_percent_of_their_mean_size": 8.7}, "rev-vdW-DF2 against r²SCAN+rVV10": {"on_each_member's_sign": {"agree": 2, "disagree": 0}, "on_each_pair's_order": {"agree": 1, "disagree": 0}, "mean_difference": 0.085, "mean_absolute_difference_as_percent_of_the_mean_size": 6.7, "mean_absolute_difference_in_changes_between_members_as_percent_of_their_mean_size": 6.8}, "RPBE against r²SCAN+rVV10": {"on_each_member's_sign": {"agree": 2, "disagree": 0}, "on_each_pair's_order": {"agree": 1, "disagree": 0}, "mean_difference": 0.62, "mean_absolute_difference_as_percent_of_the_mean_size": 48.6, "mean_absolute_difference_in_changes_between_members_as_percent_of_their_mean_size": 66.0}}}, {"quantity": "the reaction energy, in eV", "methods_and_checks": ["Plane-wave PAW DFT on slabs in VASP 6.6.1, with no zero-point terms. A learned potential proposed the structures, r²SCAN+rVV10 converged them, and any other method is a single point on those. Where 17 saddles from the same search were set against experiments, mostly for small molecules on silicon and metals, r²SCAN+rVV10's energy from the gas was off by 0.38 eV on average (70% of their mean size), and too low in 16. Against seven measured activation energies of eliminations from silanes, halodisilanes and germanes in the gas, r²SCAN+rVV10 with zero-point terms was off by 0.18 eV on average (8%), and missed our mark on the changes between like reactions (0.28 eV off, or about 100% of their mean size). On those molecules ωB97M-V (7%) and CCSD(T) (5%) met our marks. The highest step of one atom's removal didn't predict the measured activation energies of eight whole etches of Si and SiO₂, and missed our mark. Three of those, all by halogens or their atoms, had a stage for which no path to a stable product was found, and the other five were off by 0.8 eV on average (about 80%). These checks, and any counts of repeated searches, are from calculations in our DFT code, another code. The quickest 26 of 28 steps that were searched afresh in both codes had the same sort of outcome, though in one a search found only a part of the path. Their r²SCAN+rVV10 barriers and other energies differed by a mean 0.018 eV (under 2%), and by at most 0.05 eV but for two reaction energies (0.13 and 0.28 eV), whose searches probably found different products. The other 2 weren't compared. RPBE has no dispersion term, so can put a state that dispersion binds, as it does a large adsorbed molecule, far too high. The methods' agreement is therefore also counted without it. A value “on a cluster” is a hybrid's on the slab, corrected to the named method on a cluster that is cut from it, and so isn't independent of that hybrid's. A relay comes back unchanged, so it can't change this energy. Any differences here only show which forms of the surface and the product each case's search found."], "members": [{"member": "NH₃", "note": "Its own record lists a doubt. In its adsorbed complex a proton is shared or has passed to a base.", "r²SCAN+rVV10": -1.19, "CCSD(T) on a cluster": -1.14, "HSE06-D3(BJ)": -1.02, "rev-vdW-DF2": -1.1, "RPBE": -1.48, "ωB97M-V on a cluster": -1.1}, {"member": "none", "note": "Its own record lists a doubt.", "r²SCAN+rVV10": -1.19, "CCSD(T) on a cluster": -1.14, "HSE06-D3(BJ)": -1.02, "rev-vdW-DF2": -1.1, "RPBE": -1.48, "ωB97M-V on a cluster": -1.1}], "agreement": {"margin": 0.03, "all methods but CCSD(T) on a cluster and RPBE and ωB97M-V on a cluster": {"on_each_member's_sign": {"agree": 2, "disagree": 0}, "on_each_pair's_order": {"agree": 0, "disagree": 0, "too_close_to_tell": 1}}, "all methods": {"on_each_member's_sign": {"agree": 2, "disagree": 0}, "on_each_pair's_order": {"agree": 0, "disagree": 0, "too_close_to_tell": 1}}, "HSE06-D3(BJ) against r²SCAN+rVV10": {"on_each_member's_sign": {"agree": 2, "disagree": 0}, "on_each_pair's_order": {"agree": 0, "disagree": 0, "too_close_to_tell": 1}, "mean_difference": 0.17, "mean_absolute_difference_as_percent_of_the_mean_size": 14.3, "mean_absolute_difference_in_changes_between_members_as_percent_of_their_mean_size": null}, "rev-vdW-DF2 against r²SCAN+rVV10": {"on_each_member's_sign": {"agree": 2, "disagree": 0}, "on_each_pair's_order": {"agree": 0, "disagree": 0, "too_close_to_tell": 1}, "mean_difference": 0.09, "mean_absolute_difference_as_percent_of_the_mean_size": 7.6, "mean_absolute_difference_in_changes_between_members_as_percent_of_their_mean_size": null}, "CCSD(T) on a cluster against r²SCAN+rVV10": {"on_each_member's_sign": {"agree": 2, "disagree": 0}, "on_each_pair's_order": {"agree": 0, "disagree": 0, "too_close_to_tell": 1}, "mean_difference": 0.05, "mean_absolute_difference_as_percent_of_the_mean_size": 4.2, "mean_absolute_difference_in_changes_between_members_as_percent_of_their_mean_size": null}, "RPBE against r²SCAN+rVV10": {"on_each_member's_sign": {"agree": 2, "disagree": 0}, "on_each_pair's_order": {"agree": 0, "disagree": 0, "too_close_to_tell": 1}, "mean_difference": -0.29, "mean_absolute_difference_as_percent_of_the_mean_size": 24.4, "mean_absolute_difference_in_changes_between_members_as_percent_of_their_mean_size": null}, "ωB97M-V on a cluster against r²SCAN+rVV10": {"on_each_member's_sign": {"agree": 2, "disagree": 0}, "on_each_pair's_order": {"agree": 0, "disagree": 0, "too_close_to_tell": 1}, "mean_difference": 0.09, "mean_absolute_difference_as_percent_of_the_mean_size": 7.6, "mean_absolute_difference_in_changes_between_members_as_percent_of_their_mean_size": null}}}]}